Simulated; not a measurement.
{"formula": "Eu2MnSi2O7", "space_group": "P-42_1m", "property": "electric field gradients and quadrupole couplings", "method": {"name": "r²SCAN+U (U = 1.7 eV on Mn)", "program": "dft", "known_error": "In our tests on 74 crystals, none a known magnet or with a U, 83 quadrupole couplings lay typically 10% from the measured ones, but small ones can be far off, and in four salts with nearly degenerate d orbitals Fe's Mössbauer splittings were mostly 1.6 to 3 times too large."}, "notes": ["The gradients are for atoms at rest. Vzz is the tensor's principal value of largest size. A coupling is the size of eQVzz/h, for the isotope's tabulated quadrupole moment Q (Stone, IAEA, INDC(NDS)-0833, 2021). A site's number counts its element's sites in the structure's order.", "Spin–orbit coupling is left out, which can move the gradients at and beside Eu. In our tests it moved some heavy elements' by next to nothing, and Bi's in Bi₂Se₃ by over half.", "We haven't compared a gradient at Eu with measurement, so the known error doesn't cover it.", "The gradients are those of the magnetic state, whose order, uneven filling of the orbitals or slight distortion can give a site a gradient or an asymmetry that the structure's symmetry forbids. Where it makes a site's atoms differ, the largest is given. An NQR line leaves out the hyperfine field of that order, which would split it.", "The remaining notes are on the crystal's structure and ground state.", "r²SCAN can make the volume of a compound of divalent Eu 5% too small.", "r²SCAN puts europium's filled 4f states too high, so the real gap may be much wider than r²SCAN's.", "r²SCAN+U can choose the wrong magnetic order, or give one to a crystal that really has none."], "caution": "Some of these results are doubtful; see the notes after them.", "values": {"sites": {"Eu": {"Vzz_1e21_V_per_m2": -13.0, "asymmetry": 0.34, "isotope": "151Eu", "quadrupole_coupling_size_MHz": 284, "highest_NQR_line_MHz": 83.4}, "Mn": {"Vzz_1e21_V_per_m2": 3.35, "asymmetry": 0.0, "Vzz_axis": "along c", "isotope": "55Mn", "quadrupole_coupling_size_MHz": 26.7, "highest_NQR_line_MHz": 8.01}, "Si": {"Vzz_1e21_V_per_m2": 3.58, "asymmetry": 0.84}, "O1": {"Vzz_1e21_V_per_m2": 6.57, "asymmetry": 0.27, "isotope": "17O", "quadrupole_coupling_size_MHz": 4.06, "highest_NQR_line_MHz": 1.2}, "O2": {"Vzz_1e21_V_per_m2": 3.52, "asymmetry": 0.0, "isotope": "17O", "quadrupole_coupling_size_MHz": 2.18, "highest_NQR_line_MHz": 0.654}, "O3": {"Vzz_1e21_V_per_m2": 3.88, "asymmetry": 0.27, "isotope": "17O", "quadrupole_coupling_size_MHz": 2.4, "highest_NQR_line_MHz": 0.711}}}, "structure": {"cell": {"a": 8.128, "c": 5.141}, "sites": [["Eu", "4e", 0.1656, 0.6656, 0.4934], ["Mn", "2a", 0, 0, 0], ["Si", "4e", 0.3628, 0.8628, 0.0611], ["O", "2c", 0, 0.5, 0.8363], ["O", "4e", 0.3589, 0.8589, 0.7495], ["O", "8f", 0.0784, 0.1958, 0.79]], "relaxed_in": "r²SCAN+U (U = 1.7 eV on Mn)", "starting_structure": "a measured one from the Crystallography Open Database"}, "ground_state": {"method": "r²SCAN+U", "program": "dft", "energy_above_hull_meV_per_atom": 0, "magnetic_order": "ferrimagnetic"}, "notes_on_the_results": {"notes": ["By Löwdin's projections, Mn's d orbitals hold 5.25 electrons, and dxy + dx²−y² − (dxz + dyz)/2 − dz² is +0.03, with z along the axis of Vzz. These counts move charge from anions to cations, so they compare only between sites with like neighbours, and to about 0.03 electron. A positive imbalance makes Vzz more positive, but uneven p orbitals, which aren't counted, often outweigh it.", "Where the asymmetry is near 1, Vzz's sign and axis say little.", "The remaining notes are on the crystal's structure and ground state.", "The lowest calculated mixture of competing phases rests on the fitted energy of Mn, with which that metal's compounds are usually off by 0.1 eV for each of its atoms, and seldom by over 0.3. Alloys and other metal-rich compounds of Mn are left out in r²SCAN+U, and one of them might lower the mixture.", "Going by its formulas, the lowest mixture of competing phases holds more trivalent Eu than the crystal does. r²SCAN binds that ion too weakly, and so puts the crystal too low against that mixture.", "The electrons with a U may settle in several states, and this is the lowest that a search found in this cell."]}, "run_times": {"this_property": ["r²SCAN+U single point with electric field gradients (24 atoms, 128 k-points, spin-polarised): 61 s on 16 vCPUs (AMD EPYC).", "r²SCAN+U single point (24 atoms, 128 k-points, spin-polarised): 78 s on 16 vCPUs (AMD EPYC).", "Together these used 37 vCPU-minutes."]}}